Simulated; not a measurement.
{"formula": "CaMgPBr", "space_group": "R-3m", "property": "relaxed structure and formation energy", "method": {"name": "r²SCAN+rVV10", "program": "dft", "known_error": "On layered crystals in our tests, it missed measured formation enthalpies by 0.08 eV per atom and volumes by 1.9% on average. Its competing phases and elements may have used any of our builds. Put on one zero, their energies agreed within 0.13 meV per atom in nine of ten, but about one magnetic run in fifty ended in another state."}, "notes": ["The hull is built from a list of measured and predicted phases of these elements, in the same method. Most of those were relaxed by a learned potential and then loosely by DFT, which in a few left the potential's cell as it was.", "Our list of phases has no other structure of this formula, so none was compared.", "The gap in r²SCAN+rVV10 is typically 20 to 30% too narrow, by our tests."], "values": {"formation_energy_eV_per_atom": -1.574, "energy_above_hull_meV_per_atom": 3, "cohesive_energy_eV_per_atom": 3.84, "band_gap_eV": 2.4, "gap_is_direct": false, "least_direct_gap_eV": 3.0, "density_g_per_cm3": 2.86, "volume_Å3_per_atom": 25.4, "magnetic_order": "none", "dimensions_of_bonding": 2, "is_polar": false, "nearest_neighbours_Å": {"Mg–P": 2.56, "Ca–Br": 2.89}, "neighbours": {"Ca": "3 Br at 2.89 Å and 3 P at 3.01 Å [CaBr₃P₃ octahedron]", "Mg": "4 P (3 at 2.56 and 1 at 2.64 Å) [MgP₄ tetrahedron]", "P": "4 Mg (3 at 2.56 and 1 at 2.64 Å) and 3 Ca at 3.01 Å", "Br": "3 Ca at 2.89 Å"}, "shortest_distances_of_other_pairs_Å": {"Mg–Mg": 3.07, "Ca–Mg": 3.53}, "lowest_mixture_of_other_formulas": [{"formula": "CaMg2P2", "space_group": "P-3m1", "share_of_atoms": 0.625, "formation_energy_eV_per_atom": -1.144, "structure_is_by_analogy": true}, {"formula": "CaBr2", "space_group": "R-3m", "share_of_atoms": 0.375, "formation_energy_eV_per_atom": -2.298, "structure_is_from": "Alexandria"}], "energy_above_that_mixture_meV_per_atom": 3}, "structure": {"cell": {"a": 4.222, "c": 39.489}, "sites": [["Ca", "6c", 0, 0, 0.0881], ["Mg", "6c", 0, 0, 0.3097], ["P", "6c", 0, 0, 0.3767], ["Br", "6c", 0, 0, 0.206]], "relaxed_in": "r²SCAN+rVV10", "before_relaxation": {"source": "a calculated one from the Alexandria database", "space_group": "R-3m", "cell": {"a": 4.256, "c": 41.756}, "sites": [["Ca", "6c", 0, 0, 0.0837], ["Mg", "6c", 0, 0, 0.3109], ["P", "6c", 0, 0, 0.3746], ["Br", "6c", 0, 0, 0.2121]]}}, "notes_on_the_results": {"notes": ["DFT reaches this structure both by itself and after a learned potential has taken the relaxation's first steps. No distortion of lower symmetry was looked for, except any that an order of spins or orbitals brings, so the crystal may be unstable against one.", "Through its 3 P and 3 Br, Ca shares edges with 6 Ca and 3 Mg, and corners with 6 Mg. Through its 4 P, Mg shares edges with 3 Ca and 3 Mg, and corners with 6 Ca and 6 Mg (Mg–P–Mg 111°).", "The strongest bonds, judged by their lengths, form layers, and the shortest contact between those is Br–Br at 3.95 Å.", "The formation energy is relative to fcc Ca, hcp Mg, black P (measured enthalpies usually start from red P or else from white P, which lies higher) and solid Br₂.", "The CaBr₂ in the mixture lies 7 meV per atom below a measured form, which is in space group Pnnm (COD 4031227).", "No moments survive from a start with parallel spins.", "The band gap is indirect, from Γ to the zone-boundary point k = (0, 0.5, 1). The least direct gap lies at the zone-boundary point k = (0, 0.5, 1). Here k is in the reciprocal axes of the conventional cell."]}, "run_times": {"relaxation_and_ground_state": ["The learned potential PET-MAD, first guess at the structure, which DFT may not use (8 atoms): 16 s on 4 vCPUs (AMD EPYC).", "r²SCAN+rVV10 single point, 2 runs (8 atoms, spin-polarised): 11 s (64 k-points) and 11 s (49 k-points) on 4 vCPUs (Intel Xeon).", "r²SCAN+rVV10 relaxation, 3 runs (8 atoms): from 9 s (49 k-points, 5 steps) to 14 s (64 k-points, 6 steps) on 4 vCPUs (Intel Xeon), summing to 35 s.", "r²SCAN+rVV10 relaxation (8 atoms, 196 k-points, 2 steps): 8 s on 16 vCPUs (Intel Xeon).", "r²SCAN+rVV10 single point with band energies, 2 runs (8 atoms, 64 k-points): 10 s (bands at 20 k-points) and 12 s (bands at 48 k-points) on 4 vCPUs (Intel Xeon).", "Together these used 8.5 vCPU-minutes."]}}